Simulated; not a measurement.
{"formula": "Sr3MgNb2O9", "space_group": "P-3m1", "property": "relaxed structure and formation energy", "method": {"name": "r²SCAN", "program": "dft", "known_error": "On oxides and halides in our tests, it missed measured formation enthalpies by 0.07 eV per atom and volumes by 1% on average. Its competing phases and elements may have used any of our builds. Put on one zero, their energies agreed within 0.13 meV per atom in nine of ten, but about one magnetic run in fifty ended in another state."}, "notes": ["The hull is built from a list of measured and predicted phases of these elements, in the same method. Most of those were relaxed by a learned potential and then loosely by DFT, which in a few left the potential's cell as it was.", "In our tests the cohesive energies of 22 transition metals missed by 0.4 eV per atom on average, and a compound carries its elements' errors in proportion.", "A label such as Sr1 counts that element's sites, in the structure's order.", "The formation energy is relative to fcc Sr (ferromagnetic in r²SCAN, unlike the real metal; the moments lower that metal by about 8 meV per Sr atom), hcp Mg, bcc Nb and O₂ molecules.", "In a wide-gap oxide of Ti, V, Nb, Ta, Mo or W, the gap in r²SCAN is typically 0 to 15% below the measured edge of absorption, by our tests."], "caution": "Some of these results are doubtful; see the notes after them.", "values": {"formation_energy_eV_per_atom": -3.207, "energy_above_hull_meV_per_atom": 11, "cohesive_energy_eV_per_atom": 6.24, "band_gap_eV": 3.28, "gap_is_direct": false, "least_direct_gap_eV": 3.51, "density_g_per_cm3": 5.32, "volume_Å3_per_atom": 12.85, "magnetic_order": "none", "dimensions_of_bonding": 3, "is_polar": false, "nearest_neighbours_Å": {"Nb–O": 1.91, "Mg–O": 2.04, "Sr–O": 2.82}, "neighbours": {"Sr1": "12 O (6 at 2.82 and 6 at 2.83 Å) [SrO₁₂ cuboctahedron]", "Sr2": "12 O (9 at 2.83 and 3 at 2.86 Å) [SrO₁₂ cuboctahedron]", "Mg": "6 O at 2.04 Å [MgO₆ octahedron]", "Nb": "6 O (3 at 1.91 and 3 at 2.06 Å) [NbO₆ octahedron, angles 87 to 94°]", "O1": "2 Nb at 2.06 Å (180° apart) and 4 Sr at 2.83 Å", "O2": "1 Nb at 1.91 Å, 1 Mg at 2.04 Å and 4 Sr (1 at 2.82, 2 at 2.83 and 1 at 2.86 Å)"}, "shortest_distances_of_other_pairs_Å": {"Sr–Nb": 3.38, "Sr–Mg": 3.47, "Mg–Nb": 3.95}, "lowest_mixture_of_other_formulas": [{"formula": "Sr5Nb4O15", "space_group": "P-3c1", "share_of_atoms": 0.533, "formation_energy_eV_per_atom": -3.215, "structure_is_from": "the Materials Project"}, {"formula": "Sr4Nb2O9", "space_group": "P6_3/m", "share_of_atoms": 0.333, "formation_energy_eV_per_atom": -3.182, "structure_is_from": "the Materials Project"}, {"formula": "MgO", "space_group": "Fm-3m", "share_of_atoms": 0.133, "formation_energy_eV_per_atom": -2.973, "structure_is_from": "the Materials Project"}], "energy_above_that_mixture_meV_per_atom": -35}, "measured": ["Measured: density 5.378 g/cm³ (hexagonal perovskite, ceramic, X-ray density)."], "structure": {"cell": {"a": 5.66, "c": 6.948}, "sites": [["Sr", "1a", 0, 0, 0], ["Sr", "2d", "1/3", "2/3", 0.3323], ["Mg", "1b", 0, 0, 0.5], ["Nb", "2d", "1/3", "2/3", 0.8189], ["O", "3e", 0.5, 0, 0], ["O", "6i", 0.169, 0.831, 0.6717]], "relaxed_in": "r²SCAN", "before_relaxation": {"source": "a calculated one, made by putting other elements into a structure from the Materials Project or the Crystallography Open Database and relaxing it with the learned potential PET-OMat", "space_group": "P-3m1", "cell": {"a": 5.734, "c": 7.042}, "sites": [["Sr", "1a", 0, 0, 0], ["Sr", "2d", "1/3", "2/3", 0.331], ["Mg", "1b", 0, 0, 0.5], ["Nb", "2d", "1/3", "2/3", 0.8183], ["O", "3e", 0.5, 0, 0], ["O", "6i", 0.1684, 0.8316, 0.671]]}}, "notes_on_the_results": {"notes": ["A learned potential took the relaxation's first steps, and DFT finished it. Its relaxation looked for no distortion of lower symmetry, except any that an order of spins or orbitals brings. A separate calculation of its harmonic phonons, in the same method, gave an imaginary mode. That may mean that the crystal would distort at 0 K. These values are for the structure as given.", "Through its 12 O, Sr1 shares faces with 6 Sr, 2 Mg and 6 Nb, and corners with 12 Sr. Through its 12 O, Sr2 shares faces with 6 Sr, 3 Mg and 5 Nb, and corners with 12 Sr. Through its 6 O, Mg shares faces with 8 Sr, and corners with 6 Nb. Through its 6 O, Nb shares faces with 8 Sr, and corners with 3 Mg and 3 Nb (Nb–O–Nb 180°).", "The crystal lies 11 meV per atom above another structure of this formula, one from our own calculations in space group P-3c1. That structure has a formation energy of −3.218 eV per atom and 12.8 Å³ per atom, and is listed with 30 atoms in its primitive cell. On its own mesh of k-points, that structure's gap is 3.5 eV in r²SCAN.", "The relaxed crystal is itself among the listed phases, one from OQMD.", "No moments survive from a start with parallel spins.", "The band gap is indirect, from A to Γ. The least direct gap lies at a point near k = (0, 0, 0.1). Here k is in the reciprocal axes of the conventional cell."]}, "run_times": {"relaxation_and_ground_state": ["The learned potential PET-MAD, first guess at the structure, which DFT may not use (15 atoms): 9 s on 4 vCPUs (Intel Xeon).", "r²SCAN single point, 2 runs (15 atoms): 8 s (4×4×4 k-mesh, spin-polarised) and 11 s (243 k-points) on 4 vCPUs.", "r²SCAN relaxation (15 atoms, 4×4×4 k-mesh, 5 steps): 7 s on 4 vCPUs (Intel Xeon 6975P-C).", "r²SCAN single point with band energies, 3 runs (15 atoms, 4×4×4 k-mesh): from 5 s (bands at 7 k-points) to 11 s (bands at 6 k-points) on 4 vCPUs, summing to 26 s.", "Together these used 4.1 vCPU-minutes."]}}